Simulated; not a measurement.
{"formula": "Ca2PtCuAl4", "space_group": "Amm2", "property": "Bader charges", "method": {"name": "r²SCAN, with Bader's analysis of the density", "program": "our DFT code", "known_error": "In our tests on over 100 crystals, our DFT code's and VASP's mean charges of an element differed by 0.01 e in the median, and by about 0.3 e at most, in perchlorates, where our DFT code's match a calculation with all the electrons."}, "notes": ["Sites are numbered by element in the order of the structure's list, and are given only where an element's atoms differ by 0.05 e or more.", "A Bader charge is not an oxidation state: in a salt it's usually smaller, and in an alloy it also counts how the atoms share the space.", "Our own script averages the atoms' charges, and gives any maximum of the density on a bond between two like atoms of a non-metal or metalloid to those atoms.", "Electrons between the atoms, as in an electride, count as an atom's unless the density has a maximum there.", "The values leave out spin–orbit coupling."], "values": {"mean_charges_e": {"Ca": 1.36, "Pt": -3.89, "Cu": -2.44, "Al": 0.9}, "charges_of_unlike_sites_e": {"Al1": 1.05, "Al2": 0.75}, "mean_basin_volumes_Å3": {"Ca": 14.1, "Pt": 38.1, "Cu": 27.2, "Al": 15.6}}, "structure": {"cell": {"a": 7.14, "b": 4.15, "c": 10.538}, "sites": [["Ca", "2a", 0, 0, 0], ["Ca", "2b", 0.5, 0, 0.1132], ["Pt", "2a", 0, 0, 0.2759], ["Cu", "2b", 0.5, 0, 0.8373], ["Al", "4c", 0.1956, 0, 0.7216], ["Al", "4c", 0.3103, 0, 0.3951]], "relaxed_in": "r²SCAN", "starting_structure": "a calculated one from the Open Quantum Materials Database"}, "ground_state": {"method": "r²SCAN", "program": "our DFT code", "energy_above_hull_meV_per_atom": 3, "magnetic_order": "none"}, "run_times": {"this_property": ["Our DFT code, r²SCAN single point with Bader charges (8 atoms, 576 k-points): 33 s on 4 vCPUs (AMD EPYC)."]}}